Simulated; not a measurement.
{"material": "A free film of tetragonal (P4₂/nmc) HfO2 with (101) faces, 5 layers of cations thick, at its crystal's own lattice, with 1 × (O replaced by 2 F) on each face of the cell", "series": ["A free film of tetragonal (P4₂/nmc) HfO2 with (101) faces, 5 layers of cations thick, at its crystal's own lattice, with both faces ended alike. What changes is the ending.", "A free film of HfO2 with faces that come from the fluorite cube's {111}, 5 layers of cations thick, at its crystal's own lattice, with 1 × (O replaced by 2 F) on each face of the cell. What changes is the phase and its face.", "A free film of a compound in the phase tetragonal (P4₂/nmc) with (101) faces, 5 layers of cations thick, at its crystal's own lattice, with 1 × (O replaced by 2 F) on each face of the cell. What changes is the compound.", "A free film of tetragonal (P4₂/nmc) HfO2 with (101) faces, 5 layers of cations thick, at its crystal's own lattice, with n × (O replaced by 2 F) on each face of the cell. What changes is the number n."], "method": "Plane-wave PAW DFT in VASP 6.6.1, with static nuclei and a 600 eV cutoff, on a neutral periodic film of Hf20O38F4 with 14 Å of vacuum and a dipole correction. It was cut from the crystal's r²SCAN+rVV10 structure (indexed on a cell of 3.565, 3.565 and 5.157 Å at 90.0°, 90.0° and 90.0°), with a face of 7.131 × 7.212 Å at 60.4°. Energies are on a 1×2 k-mesh that is shifted off Γ. Levels are on a 2×2 one with Γ, which can miss a band's edge, and so are HSE06's energies, as differences from r²SCAN+rVV10's. One-shot HSE06 is HSE06's energy and levels on r²SCAN+rVV10's orbitals, without self-consistency. There is no vibrational energy, substrate or electrode. The learned potential PET-MAD, with an electrostatic term of ours, relaxed 429 arrangements of a face on 1 cut of the crystal, with the inside held, and then 36 whole films. With its steps, r²SCAN+rVV10 relaxed 2 structures, and this is the lowest that keeps the phase. The others ended -0.28 eV from it. No larger cell was searched, and no other phase unless the film fell into it. Every atom was free, with no symmetry. The other functionals' values are single points on that structure and on its crystal's. By our own marks, a film keeps its phase if at most a twentieth of its middle layers' bonds break, as few are new, and as vectors they lie within 0.3 Å of the crystal's on average, and keep 40% of the differences between their lengths. A bond that moves by over 1.2 Å counts as broken.", "known_errors": ["We have no measured energy for this sort of ending.", "The crystals' ionisation energies in HSE06, one-shot or self-consistent, against 9 from photoemission on oxides and GaN: 7% off on average (our mark is 10%), and 3 are too large in size; the changes between them are 71% off (mark 50%), and 24 of 27 go the right way. This missed our marks.", "A search with twice the effort, from another seed, found a lower form, by over 0.02 J/m², in 3 of 34 films with an ending or moved ions that keep their phase. The largest gain was 0.09 J/m², or 8% of their mean surface energy.", "The records give the forms so found, but a film with no such start may have missed as much.", "In PBEsol, Quantum ESPRESSO's energies for each area differ from VASP's by 1.1% on average, in 82 of our bare films.", "On average over the 348 of our bare HfO2 films that had both, one-shot HSE06 differs from self-consistent HSE06 by 0.3% in the energy for each area, +0.05 eV (+0.6%) in the ionisation energy and +0.13 eV (+2.5%) in the gap.", "Another code, our DFT code, with its own PAW files, puts the polar, antipolar and tetragonal crystals' r²SCAN+rVV10 energies over the monoclinic's within 2.1 meV per cation of VASP's, and within 3.5%."], "doubts": ["Some of these results are doubtful; see the notes after them."], "thickness_at_the_crystal's_density_nm": 1.47, "r²SCAN+rVV10_phase": "Of the 64 bonds that its middle has as cut, it has broken 0, and it has made 0 new. As vectors they lie 0.06 Å from the crystal's, and have 98% of the differences between their lengths. The coordination there is 6.8. So it keeps its phase. It is only metastable, as another film that was found lies 0.28 eV a cell (14 meV per cation) lower in r²SCAN+rVV10, at the same lattice. Of the 64 bonds that that one's middle has as cut, it has broken 8, and it has made 0 new. As vectors they lie 0.63 Å from the crystal's, and have 3% of the differences between their lengths. The coordination there is 6.2. So it has left its phase, as it was cut. Of the compound's crystals that we calculated, each turned and strained to fit, the nearest to its middle is monoclinic (P2₁/c), with the atoms a root-mean-square 0.22 Å off, and the next is non-polar orthorhombic (Pbcn), at 0.30 Å. That is no close fit.", "energies": {"about": "The film's energy over that of its crystal and the gases, for the area of its two faces, so it's their mean. The cell takes up 4 HF and gives off 2 H2O, as free molecules at 0 K.", "surface_energy_J_per_m2": {"r²SCAN+rVV10": 0.605, "r²SCAN": 0.372, "PBEsol": 0.385, "LDA": 0.54, "one-shot HSE06": 0.312, "spread_as_percent_of_the_main_value": 48}, "the_compound's_usual_phase": "monoclinic (P2₁/c)", "the_film's_energy_over_that_phase's_crystal_and_the_gases_meV_per_cation": {"r²SCAN+rVV10": 296.5, "r²SCAN": 251.3, "PBEsol": 242.2, "LDA": 265.4, "one-shot HSE06": 242.5}, "its_own_crystal's_part_of_that_meV_per_cation": {"r²SCAN+rVV10": 127.8, "r²SCAN": 147.5, "PBEsol": 134.8, "LDA": 114.6, "one-shot HSE06": 155.5}, "coverage": "2.24 × (O replaced by 2 F) per nm²", "energy_of_the_change_from_the_bare_film_eV": {"for": "each (O replaced by 2 F)", "r²SCAN+rVV10": -2.657, "r²SCAN": -2.633, "PBEsol": -2.391, "LDA": -2.614, "one-shot HSE06": -2.486, "methods_agree_on_the_sign": "yes"}}, "r²SCAN+rVV10_stress": {"about": "The film's stress beyond its crystal's, as the mean of its two faces. It's positive where a face would shrink, and x is along the cell's first axis.", "surface_stress_N_per_m": {"xx": 2.5, "yy": 4.05, "xy": -0.89}}, "levels_eV": {"the_top's_vacuum_over_the_bottom's": {"r²SCAN+rVV10": 0.0, "r²SCAN": 0.0, "PBEsol": 0.0, "LDA": 0.0}, "about_the_edges": "Against the vacuum beside each face. The film's own edges are its last filled and first empty levels, wherever in the film they lie. The crystal's edges are those of the bulk, placed by the mean potential at the middle layers' cations, so they leave out surface states and confinement.", "the_film's_own_edges": {"r²SCAN+rVV10": {"top": {"ionisation_energy": 8.25, "electron_affinity": 3.21}, "bottom": {"ionisation_energy": 8.25, "electron_affinity": 3.21}, "gap": 5.04}, "one-shot HSE06": {"top": {"ionisation_energy": 8.99, "electron_affinity": 2.73}, "bottom": {"ionisation_energy": 8.99, "electron_affinity": 2.73}, "gap": 6.26}}, "the_crystal's_edges": {"r²SCAN+rVV10": {"top": {"ionisation_energy": 8.44, "electron_affinity": 3.27}, "bottom": {"ionisation_energy": 8.44, "electron_affinity": 3.27}, "gap": 5.18}, "one-shot HSE06": {"top": {"ionisation_energy": 9.15, "electron_affinity": 2.8}, "bottom": {"ionisation_energy": 9.15, "electron_affinity": 2.8}, "gap": 6.35}}, "change_in_the_crystal's_ionisation_energy_from_the_bare_film_as_the_faces'_mean": {"r²SCAN+rVV10": 0.76, "one-shot HSE06": 0.77, "methods_agree_on_the_sign": "yes"}}, "r²SCAN+rVV10_structure": {"about": "Coordinations are Hoppe's effective ones, with their weighted bond lengths. An anion's charge is Bader's, with its hydrogens'. A face's anions are those down to 1.2 Å under its outer layer of cations.", "space_group_within_0.05_A": "P-1", "its_cut_leaves_two_like_faces": true, "the_crystal": {"coordination": 6.8, "bond_A": 2.143, "bader_charge_e": 2.68, "anions": ["8 O on 4 cations at 2.21 Å, -1.34 e"]}, "layers_of_cations_from_the_top": {"coordination": [5.8, 6.7, 6.8, 6.7, 5.8], "bond_A": [2.107, 2.142, 2.145, 2.142, 2.107], "bader_charge_e": [2.67, 2.67, 2.68, 2.67, 2.67]}, "spacings_between_them_A": [2.929, 2.938, 2.938, 2.929], "their_changes_from_the_crystal's_percent": [-0.1, 0.2, 0.2, -0.1], "each_face's_anions_and_any_foreign_ones_inside": {"top": ["1 F on 1 cation at 1.90 Å, -0.68 e", "1 F on 2 cations at 2.22 Å, -0.78 e", "5 O on 3 cations at 2.15 Å, -1.32 e", "2 O on 4 cations at 2.20 Å, -1.34 e"], "bottom": ["1 F on 1 cation at 1.90 Å, -0.68 e", "1 F on 2 cations at 2.22 Å, -0.78 e", "5 O on 3 cations at 2.15 Å, -1.32 e", "2 O on 4 cations at 2.20 Å, -1.34 e"]}, "cell_A": [[7.131, 0.0, 0.0], [3.565, 6.269, 0.0], [0.0, 0.0, 29.9]], "fractional_positions": {"F": "0.8156 0.4302 0.7655; 0.9917 0.6538 0.7320; 0.9385 0.9947 0.2680; 0.1148 0.2182 0.2345", "O": "0.4275 0.6167 0.7191; 0.4619 0.0749 0.7164; 0.9774 0.0611 0.7157; 0.0842 0.3212 0.6762; 0.6211 0.2713 0.6754; 0.6775 0.7126 0.6713; 0.1167 0.7299 0.6629; 0.2920 0.9507 0.6307; 0.7640 0.9541 0.6246; 0.3165 0.3819 0.6201; 0.8007 0.3957 0.6145; 0.4403 0.6189 0.5785; 0.9509 0.6091 0.5781; 0.9842 0.0501 0.5700; 0.4702 0.0479 0.5686; 0.1110 0.2766 0.5298; 0.6163 0.2766 0.5288; 0.6478 0.7101 0.5202; 0.1460 0.7115 0.5190; 0.7840 0.9373 0.4810; 0.2824 0.9385 0.4798; 0.3140 0.3721 0.4713; 0.8192 0.3721 0.4702; 0.4600 0.6008 0.4314; 0.9461 0.5986 0.4301; 0.9793 0.0395 0.4219; 0.4898 0.0298 0.4215; 0.1294 0.2530 0.3855; 0.6137 0.2668 0.3799; 0.1664 0.6944 0.3754; 0.6384 0.6980 0.3693; 0.8137 0.9188 0.3371; 0.2528 0.9360 0.3287; 0.3091 0.3773 0.3246; 0.8459 0.3275 0.3238; 0.9529 0.5875 0.2842; 0.4683 0.5737 0.2836; 0.5028 0.0318 0.2809", "Hf": "0.7814 0.4144 0.7029; 0.2934 0.9227 0.6978; 0.7884 0.9319 0.6927; 0.2936 0.4311 0.6915; 0.6321 0.7461 0.6009; 0.1249 0.2517 0.5996; 0.6286 0.2531 0.5966; 0.1250 0.7509 0.5959; 0.4646 0.0710 0.5007; 0.9641 0.5716 0.5001; 0.9661 0.0770 0.4999; 0.4655 0.5778 0.4993; 0.8051 0.8977 0.4041; 0.3016 0.3956 0.4034; 0.8052 0.3970 0.4004; 0.2980 0.9026 0.3991; 0.6366 0.2175 0.3085; 0.1418 0.7167 0.3073; 0.6369 0.7258 0.3022; 0.1489 0.2343 0.2971"}}, "notes_on_the_results": {"doubts": ["The bare film that its change counts from is only metastable, 0.09 J/m² over one that has left the phase, in r²SCAN+rVV10.", "No barrier towards the lower film was calculated, so this one may only rest on a shoulder on the way there."]}, "run_times": ["a crystal's r²SCAN+rVV10 relaxation in VASP, with steps from PET-MAD, 6 runs (12 atoms): 264 to 519 s each on 8 vCPUs (AMD EPYC).", "a search of the faces with the learned potential PET-MAD, 5 runs (60 to 62 atoms): 212 to 386 s each on 16 vCPUs (AMD EPYC, Intel Xeon).", "a film's r²SCAN+rVV10 relaxation in VASP, with steps from PET-MAD, 5 runs (60 to 62 atoms): 738 to 1,629 s each on 16 vCPUs (AMD EPYC, Intel Xeon).", "relaxations with the learned potential PET-MAD, 2 runs (60 to 62 atoms): 56 to 65 s each on 8 vCPUs (AMD EPYC, Intel Xeon).", "a film's single points in VASP, in r²SCAN+rVV10, r²SCAN, PBEsol and the LDA, with Bader's charges by critic2, 2 runs (60 to 62 atoms): 1,176 to 1,199 s each on 16 vCPUs (AMD EPYC).", "a film's one-shot HSE06 single point in VASP, after one in r²SCAN+rVV10, 2 runs (60 to 62 atoms): 1,126 to 1,180 s each on 16 vCPUs (AMD EPYC).", "a crystal's single points in VASP, in r²SCAN+rVV10, r²SCAN, PBEsol and the LDA, with Bader's charges by critic2, 2 runs (12 atoms): 244 to 288 s each on 8 vCPUs (AMD EPYC).", "a crystal's one-shot HSE06 single point in VASP, after one in r²SCAN+rVV10, 3 runs (12 atoms): 135 to 234 s each on 8 vCPUs (AMD EPYC).", "a crystal's r²SCAN+rVV10 relaxation in VASP, with steps from PET-MAD, 3 runs (12 to 24 atoms): 415 to 482 s each on 16 vCPUs (AMD EPYC).", "a crystal's single points in VASP, in r²SCAN+rVV10, r²SCAN, PBEsol and the LDA, with Bader's charges by critic2 (12 atoms): 176 s on 16 vCPUs (AMD EPYC).", "a molecule's r²SCAN+rVV10 relaxation in VASP, and its single points in the other functionals, 2 runs (2 to 3 atoms): 457 to 496 s each on 16 vCPUs (AMD EPYC)."]}